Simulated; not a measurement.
{"formula": "Mg2C", "space_group": "Fm-3m", "property": "point defect", "of": {"defect": "Cu on Mg's site"}, "method": {"name": "HSE06 supercell at one k-point, with the atoms held where r²SCAN left them after a search in PBEsol, and corrected for its size", "program": "VASP 6.6.1, with our DFT code for the band gap and the permittivities, and pydefect 0.10.1 for the correction", "known_error": "Only two deep acceptors' levels were checked, which were 0.06 and 0.13 eV deeper than measured."}, "notes": ["Only the nearest neighbours are listed, so longer bonds may be left out.", "The remaining notes are on the crystal's structure and ground state.", "The gap in r²SCAN is typically 20 to 30% too narrow, by our tests."], "structure": {"cell": {"a": 5.422}, "sites": [["Mg", "8c", 0.25, 0.25, 0.25], ["C", "4a", 0, 0, 0]], "relaxed_in": "r²SCAN", "starting_structure": "a calculated one from the Materials Cloud three-dimensional crystals database, as copied in the data set Massive Atomic Diversity"}, "values": {"host_band_gap_eV": 1.4, "stable_charges": [0, -1], "transition_levels": [{"charges": "0/-1", "above_valence_band_eV": 0.24, "below_conduction_band_eV": 1.16}]}, "ground_state": {"method": "r²SCAN", "program": "our DFT code", "energy_above_hull_meV_per_atom": 161, "magnetic_order": "none"}, "notes_on_the_results": {"notes": ["Charges from +3 to −3 were calculated, in a supercell of 60 atoms whose images lie 10.1 Å apart. There, at one mean-value k-point, away from Γ, VASP relaxed 28 defect structures with PBEsol, and then, with r²SCAN, the best at each charge that the defect held. A relaxation stops, often at its first step in the second functional, once it is predicted to gain under 4 meV more in the first or 8 meV in the second, and that gain is counted. One that runs out of steps may have up to 50 meV left. The size correction (after Kumagai and Oba) uses a static permittivity of 15.1.", "VASP then ran HSE06 on three of the defect's structures and on the perfect cell, with the atoms held. Those are the states that were stable in r²SCAN or might become so, with any other spin that lay lowest in PBEsol but that neither of the two could hold, and the hybrid hasn't tested any other charge. The valence-band top is the perfect cell's highest level, moved by r²SCAN's step from its k-point to the true top, and the gap of 1.4 eV is HSE06's by our DFT code.", "As the Fermi level rises through the gap, the defect's charge goes from 0 to −1. (0/−1) lies 0.24 eV above the valence-band top and 1.16 eV below the conduction-band bottom. No positive state was found to be stable in the gap (though the crossing (+1/0) lies only 0.07 eV inside the valence band).", "Counting from the valence-band top, the study from r²SCAN's energies, in the same gap, has (0/−1) at 0.49 eV. Not all of that study's levels are settled.", "At a charge of −1, it has 3 C at 2.27 to 2.37 Å and 6 Mg at 2.50 to 2.69 Å, where Mg had 4 C at 2.35 Å and 6 Mg at 2.71 Å (of which 1 C is now 2.81 Å away), and lies 0.3 Å off the site. At a charge of 0, with one unpaired electron and 68% of the atoms' spin on one Cu and three C, it has 3 C at 2.14 to 2.36 Å and 6 Mg at 2.50 to 2.76 Å, where Mg had 4 C at 2.35 Å and 6 Mg at 2.71 Å (of which 1 C is now 2.97 Å away), and lies 0.5 Å off the site.", "Where Cu has a partly filled d or f shell, its levels are less sure, since its structures and spins come from semilocal functionals, and a hybrid too can misplace such a shell. Not every starting structure settled in the search for a distortion that traps a hole at a charge of −1, so a lower state at a charge of 0 may have been missed."]}, "run_times": {"this_property": ["Our DFT code, r²SCAN single point (3 atoms, 6×6×6 k-mesh): 4 s on 4 vCPUs (AMD EPYC).", "Our DFT code, HSE06 single point with band energies, 2 runs (3 atoms, 7×7×7 k-mesh): 7 s (bands at 1 k-point) and 10 s (bands at 3 k-points) on 16 vCPUs (AMD EPYC).", "Our DFT code, r²SCAN single point with band energies (3 atoms, 432 k-points, bands at 4 k-points): 4 s on 4 vCPUs (AMD EPYC).", "Our DFT code, r²SCAN DFPT Γ-point phonons, permittivity and Born charges with their ground state (3 atoms, 7×7×7 k-mesh, further k-points of its own for the field's response): 9 s on 4 vCPUs (AMD EPYC).", "pydefect, finite-size charge corrections, 37 runs: 2 to 4 s each on 4 vCPUs, summing to 86 s.", "Its runs, timed or not, include those on the perfect crystal, and the semilocal search for the defect's structures."]}}